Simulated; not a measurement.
{"formula": "ZrIrAs", "space_group": "Imm2", "property": "relaxed structure and formation energy", "method": {"name": "r²SCAN", "program": "dft", "known_error": "On compounds other than oxides and halides in our tests, it missed measured formation enthalpies by 0.06 eV per atom and volumes by 1.6% on average. Its competing phases and elements may have used any of our builds. Put on one zero, their energies agreed within 0.13 meV per atom in nine of ten, but about one magnetic run in fifty ended in another state."}, "notes": ["A learned potential took the relaxation's first steps, and DFT finished it. No distortion of lower symmetry was looked for, except any that an order of spins or orbitals brings, so the crystal may be unstable against one.", "The values with spin–orbit coupling rest on a further run, with no atom moved. All the others leave it out.", "The hull is built from a list of measured and predicted phases of these elements, in the same method. Most of those were relaxed by a learned potential and then loosely by DFT, which in a few left the potential's cell as it was.", "In our tests the cohesive energies of 22 transition metals missed by 0.4 eV per atom on average, and a compound carries its elements' errors in proportion.", "The states at the Fermi level are averaged over about 0.1 eV.", "A label such as Zr1 counts that element's sites, in the structure's order.", "The formation energy is relative to ω-Zr (lower in r²SCAN than its usual form), fcc Ir and black As (not its usual form)."], "structure": {"cell": {"a": 4.138, "b": 6.954, "c": 7.245}, "sites": [["Zr", "2a", 0, 0, 0], ["Zr", "2b", 0, 0.5, 0.0736], ["Ir", "4d", 0, 0.2002, 0.3664], ["As", "4d", 0, 0.2577, 0.6969]], "relaxed_in": "r²SCAN", "before_relaxation": {"source": "a calculated one from the Alexandria database", "space_group": "Imm2", "cell": {"a": 4.176, "b": 6.925, "c": 7.322}, "sites": [["Zr", "2a", 0, 0, 0], ["Zr", "2b", 0, 0.5, 0.0733], ["Ir", "4d", 0, 0.2013, 0.3664], ["As", "4d", 0, 0.2614, 0.6962]]}}, "values": {"formation_energy_eV_per_atom": -0.995, "energy_above_hull_meV_per_atom": 68, "cohesive_energy_eV_per_atom": 6.22, "band_gap_eV": 0.0, "states_at_fermi_level_per_eV_per_atom": 0.33, "unenhanced_sommerfeld_coefficient_mJ_per_K2_per_mol_of_atoms": 0.78, "density_g_per_cm3": 11.42, "volume_Å3_per_atom": 17.37, "magnetic_order": "none", "formation_energy_with_spin_orbit_eV_per_atom": -0.989, "band_gap_with_spin_orbit_eV": 0.0, "states_at_fermi_level_with_spin_orbit_per_eV_per_atom": 0.33, "dimensions_of_bonding": 3, "is_polar": true, "nearest_neighbours_Å": {"Ir–As": 2.42, "Zr–As": 2.83}, "neighbours": {"Zr1": "6 As (2 at 2.83 and 4 at 3.03 Å), 6 Ir (2 at 3.00 and 4 at 3.09 Å) and 4 Zr (2 at 3.52 and 2 at 3.72 Å) [ZrAs₆ trigonal prism]", "Zr2": "6 As (4 at 2.88 and 2 at 3.21 Å), 6 Ir (4 at 2.91 and 2 at 2.97 Å) and 4 Zr (2 at 3.52 and 2 at 3.72 Å) [ZrAs₆ trigonal prism]", "Ir": "3 As (2 at 2.42 and 1 at 2.43 Å), 1 Ir at 2.79 Å and 6 Zr at 2.91 to 3.09 Å", "As": "3 Ir (2 at 2.42 and 1 at 2.43 Å) and 6 Zr at 2.83 to 3.21 Å"}, "lowest_mixture_of_other_formulas": [{"formula": "ZrAs", "space_group": "P6_3/mmc", "share_of_atoms": 0.476, "formation_energy_eV_per_atom": -1.332, "structure_is_from": "the Materials Project"}, {"formula": "ZrIr3", "space_group": "Pm-3m", "share_of_atoms": 0.381, "formation_energy_eV_per_atom": -0.802, "structure_is_from": "the Materials Project"}, {"formula": "IrAs2", "space_group": "P2_1/c", "share_of_atoms": 0.143, "formation_energy_eV_per_atom": -0.555, "structure_is_from": "the Materials Project"}], "energy_above_that_mixture_meV_per_atom": 24}, "notes_on_the_results": {"notes": ["Through its 6 As, each Zr shares faces with 2 Zr, edges with 6 Zr and 6 Ir, and corners with 12 Zr (Zr–As–Zr 126 to 136°) and 6 Ir. Through its 3 As, Ir shares edges with 6 Zr, and corners with 6 Zr and 6 Ir (Ir–As–Ir 117 to 121°).", "The crystal lies 68 meV per atom above another structure of this formula, one from the Materials Project in space group F-43m. That structure has a formation energy of −1.063 eV per atom and 19.2 Å³ per atom, and is listed with 3 atoms in its primitive cell. On its own mesh of k-points, that structure's gap is 0.7 eV in r²SCAN (a full calculation, which looks between those k-points, may find it up to 1 eV narrower, or closed).", "No lower state came from starting with parallel spins."]}, "run_times": {"relaxation_and_ground_state": ["The learned potential PET-MAD, first guess at the structure, which DFT may not use (6 atoms): 11 s on 4 vCPUs (AMD EPYC).", "r²SCAN single point, 5 runs (6 atoms): from 15 s (320 k-points, light settings) to 49 s (864 k-points) on 4 vCPUs (Intel Xeon), summing to 2.2 min.", "r²SCAN relaxation (6 atoms, 360 k-points, 7 steps): 50 s on 4 vCPUs (Intel Xeon).", "r²SCAN relaxation (6 atoms, 864 k-points, 5 steps): 9 s on 16 vCPUs (AMD EPYC).", "r²SCAN single point with band energies (6 atoms, 500 k-points, bands at 317 k-points): 13 s on 16 vCPUs (AMD EPYC).", "r²SCAN single point with density of states (6 atoms, 256 k-points, 2,048-point k-mesh for the density of states): 35 s on 4 vCPUs (Intel Xeon).", "r²SCAN+SOC single point with density of states (6 atoms, 256 k-points, 2,048-point k-mesh for the density of states): 26 s on 16 vCPUs (AMD EPYC).", "Together these used 28 vCPU-minutes."]}}